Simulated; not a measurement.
{"series": "Core levels of the products of the adsorption of compounds of Co on bare Ir(111)", "what_changes": "the ligands", "about": "These values are gathered from the members' own records, and the series may have further members that aren't given here. A pair of members is compared in the methods that have both. The methods disagree on it if two put it in opposite orders, each by more than any stated margin, and it's otherwise too close to tell if one is within that margin. Signs are counted likewise. A percentage is null where the mean size is within the margin. Agreement between methods doesn't show that they're right.", "quantities": [{"quantity": "Co 2p3/2 binding energy from the Fermi level, in eV", "methods_and_checks": ["Plane-wave PAW DFT in VASP 6.6.1, as the difference of total energies with and without a core hole, corrected on a surface for the hole's periodic images. Each functional takes the same structure, which r²SCAN+rVV10 in our DFT code relaxed, mostly from a learned potential's proposal. Each element's binding energies are tied to one measured line, so the functionals' agreement on their size shows little, and it's their changes between members that test them. The runs have a frozen core, and on our test molecules r²SCAN's 2p shifts of Al, Si, P and S were on average 6 to 7% larger than all-electron PySCF's, by up to 0.6 eV, and some metals' were off by as large a share or more. A small shift whose initial- and final-state parts nearly cancel can be off by a larger one. A member with unlike atoms of an element gives the sort that its note names. Unless the quantity names an element, that atom can be of another element from one member to the next, as the one that binds comes first. Outside metals each face has its own zero, its vacuum level, so a change of binding energy between faces includes that of their potentials, and spectra wouldn't show it as it stands. Members can differ in their site and coverage, and their own records have the known errors."], "members": [{"member": "Co(CO)3(NO)", "note": "2p3/2 of Co in C2CoNO3, bonded to 2 C and N, and to 2 Ir of the surface; its sort is unchecked against measurements", "r²SCAN": 778.92, "RPBE": 778.94, "PBEsol": 778.95}, {"member": "CoCp(CO)2", "note": "2p3/2 of Co in C5H5Co, bonded to 5 C, and to 3 Ir of the surface; its sort is unchecked against measurements", "r²SCAN": 778.44, "RPBE": 778.44, "PBEsol": 778.46}], "agreement": {"margin": 0.1, "all methods": {"on_each_member's_sign": {"agree": 2, "disagree": 0}, "on_each_pair's_order": {"agree": 1, "disagree": 0}}, "RPBE against r²SCAN": {"on_each_member's_sign": {"agree": 2, "disagree": 0}, "on_each_pair's_order": {"agree": 1, "disagree": 0}, "mean_difference": 0.01, "mean_absolute_difference_as_percent_of_the_mean_size": 0.0, "mean_absolute_difference_in_changes_between_members_as_percent_of_their_mean_size": 4.2}, "PBEsol against r²SCAN": {"on_each_member's_sign": {"agree": 2, "disagree": 0}, "on_each_pair's_order": {"agree": 1, "disagree": 0}, "mean_difference": 0.025, "mean_absolute_difference_as_percent_of_the_mean_size": 0.0, "mean_absolute_difference_in_changes_between_members_as_percent_of_their_mean_size": 2.1}}}, {"quantity": "shift of the named atom's line from the free molecule's, in eV", "methods_and_checks": ["Plane-wave PAW DFT in VASP 6.6.1, as the difference of total energies with and without a core hole, corrected on a surface for the hole's periodic images. Each functional takes the same structure, which r²SCAN+rVV10 in our DFT code relaxed, mostly from a learned potential's proposal. Each element's binding energies are tied to one measured line, so the functionals' agreement on their size shows little, and it's their changes between members that test them. The runs have a frozen core, and on our test molecules r²SCAN's 2p shifts of Al, Si, P and S were on average 6 to 7% larger than all-electron PySCF's, by up to 0.6 eV, and some metals' were off by as large a share or more. A small shift whose initial- and final-state parts nearly cancel can be off by a larger one. A member with unlike atoms of an element gives the sort that its note names. Unless the quantity names an element, that atom can be of another element from one member to the next, as the one that binds comes first. Outside metals each face has its own zero, its vacuum level, so a change of binding energy between faces includes that of their potentials, and spectra wouldn't show it as it stands. Members can differ in their site and coverage, and their own records have the known errors."], "members": [{"member": "Co(CO)3(NO)", "note": "2p3/2 of Co in C2CoNO3, bonded to 2 C and N, and to 2 Ir of the surface; counted from free Co(CO)3(NO)'s Co bonded to N and 3 C; its sort is unchecked against measurements", "r²SCAN": -3.28, "RPBE": -3.28, "PBEsol": -3.1}, {"member": "CoCp(CO)2", "note": "2p3/2 of Co in C5H5Co, bonded to 5 C, and to 3 Ir of the surface; counted from free CoCp(CO)2's Co bonded to 7 C; its sort is unchecked against measurements", "r²SCAN": -2.47, "RPBE": -2.54, "PBEsol": -2.33}], "agreement": {"margin": 0.1, "all methods": {"on_each_member's_sign": {"agree": 2, "disagree": 0}, "on_each_pair's_order": {"agree": 1, "disagree": 0}}, "RPBE against r²SCAN": {"on_each_member's_sign": {"agree": 2, "disagree": 0}, "on_each_pair's_order": {"agree": 1, "disagree": 0}, "mean_difference": -0.035, "mean_absolute_difference_as_percent_of_the_mean_size": 1.2, "mean_absolute_difference_in_changes_between_members_as_percent_of_their_mean_size": 8.6}, "PBEsol against r²SCAN": {"on_each_member's_sign": {"agree": 2, "disagree": 0}, "on_each_pair's_order": {"agree": 1, "disagree": 0}, "mean_difference": 0.16, "mean_absolute_difference_as_percent_of_the_mean_size": 5.6, "mean_absolute_difference_in_changes_between_members_as_percent_of_their_mean_size": 4.9}}}, {"quantity": "C 1s binding energy from the Fermi level, in eV", "methods_and_checks": ["Plane-wave PAW DFT in VASP 6.6.1, as the difference of total energies with and without a core hole, corrected on a surface for the hole's periodic images. Each functional takes the same structure, which r²SCAN+rVV10 in our DFT code relaxed, mostly from a learned potential's proposal. Each element's binding energies are tied to one measured line, so the functionals' agreement on their size shows little, and it's their changes between members that test them. The runs have a frozen core, and on our test molecules r²SCAN's 2p shifts of Al, Si, P and S were on average 6 to 7% larger than all-electron PySCF's, by up to 0.6 eV, and some metals' were off by as large a share or more. A small shift whose initial- and final-state parts nearly cancel can be off by a larger one. A member with unlike atoms of an element gives the sort that its note names. Unless the quantity names an element, that atom can be of another element from one member to the next, as the one that binds comes first. Outside metals each face has its own zero, its vacuum level, so a change of binding energy between faces includes that of their potentials, and spectra wouldn't show it as it stands. Members can differ in their site and coverage, and their own records have the known errors."], "members": [{"member": "Co(CO)3(NO)", "note": "1s of C in CO, bonded to O, and to Ir of the surface; its sort is unchecked against measurements", "r²SCAN": 286.15, "RPBE": 285.96, "PBEsol": 286.16}, {"member": "CoCp(CO)2", "note": "1s of C in CO, bonded to O, and to Ir of the surface; its sort is unchecked against measurements", "r²SCAN": 286.19, "RPBE": 286.0, "PBEsol": 286.2}], "agreement": {"margin": 0.1, "all methods": {"on_each_member's_sign": {"agree": 2, "disagree": 0}, "on_each_pair's_order": {"agree": 0, "disagree": 0, "too_close_to_tell": 1}}, "RPBE against r²SCAN": {"on_each_member's_sign": {"agree": 2, "disagree": 0}, "on_each_pair's_order": {"agree": 0, "disagree": 0, "too_close_to_tell": 1}, "mean_difference": -0.19, "mean_absolute_difference_as_percent_of_the_mean_size": 0.1, "mean_absolute_difference_in_changes_between_members_as_percent_of_their_mean_size": null}, "PBEsol against r²SCAN": {"on_each_member's_sign": {"agree": 2, "disagree": 0}, "on_each_pair's_order": {"agree": 0, "disagree": 0, "too_close_to_tell": 1}, "mean_difference": 0.01, "mean_absolute_difference_as_percent_of_the_mean_size": 0.0, "mean_absolute_difference_in_changes_between_members_as_percent_of_their_mean_size": null}}}, {"quantity": "O 1s binding energy from the Fermi level, in eV", "methods_and_checks": ["Plane-wave PAW DFT in VASP 6.6.1, as the difference of total energies with and without a core hole, corrected on a surface for the hole's periodic images. Each functional takes the same structure, which r²SCAN+rVV10 in our DFT code relaxed, mostly from a learned potential's proposal. Each element's binding energies are tied to one measured line, so the functionals' agreement on their size shows little, and it's their changes between members that test them. The runs have a frozen core, and on our test molecules r²SCAN's 2p shifts of Al, Si, P and S were on average 6 to 7% larger than all-electron PySCF's, by up to 0.6 eV, and some metals' were off by as large a share or more. A small shift whose initial- and final-state parts nearly cancel can be off by a larger one. A member with unlike atoms of an element gives the sort that its note names. Unless the quantity names an element, that atom can be of another element from one member to the next, as the one that binds comes first. Outside metals each face has its own zero, its vacuum level, so a change of binding energy between faces includes that of their potentials, and spectra wouldn't show it as it stands. Members can differ in their site and coverage, and their own records have the known errors."], "members": [{"member": "Co(CO)3(NO)", "note": "1s of O in C2CoNO3, bonded to N; its sort is unchecked against measurements", "r²SCAN": 531.3, "RPBE": 531.33, "PBEsol": 531.45}, {"member": "CoCp(CO)2", "note": "1s of O in CO, bonded to C; its sort is unchecked against measurements", "r²SCAN": 532.22, "RPBE": 532.17, "PBEsol": 532.25}], "agreement": {"margin": 0.1, "all methods": {"on_each_member's_sign": {"agree": 2, "disagree": 0}, "on_each_pair's_order": {"agree": 1, "disagree": 0}}, "RPBE against r²SCAN": {"on_each_member's_sign": {"agree": 2, "disagree": 0}, "on_each_pair's_order": {"agree": 1, "disagree": 0}, "mean_difference": -0.01, "mean_absolute_difference_as_percent_of_the_mean_size": 0.0, "mean_absolute_difference_in_changes_between_members_as_percent_of_their_mean_size": 8.7}, "PBEsol against r²SCAN": {"on_each_member's_sign": {"agree": 2, "disagree": 0}, "on_each_pair's_order": {"agree": 1, "disagree": 0}, "mean_difference": 0.09, "mean_absolute_difference_as_percent_of_the_mean_size": 0.0, "mean_absolute_difference_in_changes_between_members_as_percent_of_their_mean_size": 13.0}}}, {"quantity": "shift from the substrate's own line, of a surface atom that the species has changed, in eV", "methods_and_checks": ["Plane-wave PAW DFT in VASP 6.6.1, as the difference of total energies with and without a core hole, corrected on a surface for the hole's periodic images. Each functional takes the same structure, which r²SCAN+rVV10 in our DFT code relaxed, mostly from a learned potential's proposal. Each element's binding energies are tied to one measured line, so the functionals' agreement on their size shows little, and it's their changes between members that test them. The runs have a frozen core, and on our test molecules r²SCAN's 2p shifts of Al, Si, P and S were on average 6 to 7% larger than all-electron PySCF's, by up to 0.6 eV, and some metals' were off by as large a share or more. A small shift whose initial- and final-state parts nearly cancel can be off by a larger one. A member with unlike atoms of an element gives the sort that its note names. Unless the quantity names an element, that atom can be of another element from one member to the next, as the one that binds comes first. Outside metals each face has its own zero, its vacuum level, so a change of binding energy between faces includes that of their potentials, and spectra wouldn't show it as it stands. Members can differ in their site and coverage, and their own records have the known errors."], "members": [{"member": "Co(CO)3(NO)", "note": "4f7/2 of surface Ir bonded to 9 Ir, and to C of the species; its sort is unchecked against measurements", "r²SCAN": 0.34, "RPBE": 0.29, "PBEsol": 0.26}, {"member": "CoCp(CO)2", "note": "4f7/2 of surface Ir bonded to 9 Ir, and to C of the species; its sort is unchecked against measurements", "r²SCAN": 0.32, "RPBE": 0.27, "PBEsol": 0.24}], "agreement": {"margin": 0.1, "all methods": {"on_each_member's_sign": {"agree": 2, "disagree": 0}, "on_each_pair's_order": {"agree": 0, "disagree": 0, "too_close_to_tell": 1}}, "RPBE against r²SCAN": {"on_each_member's_sign": {"agree": 2, "disagree": 0}, "on_each_pair's_order": {"agree": 0, "disagree": 0, "too_close_to_tell": 1}, "mean_difference": -0.05, "mean_absolute_difference_as_percent_of_the_mean_size": 15.2, "mean_absolute_difference_in_changes_between_members_as_percent_of_their_mean_size": null}, "PBEsol against r²SCAN": {"on_each_member's_sign": {"agree": 2, "disagree": 0}, "on_each_pair's_order": {"agree": 0, "disagree": 0, "too_close_to_tell": 1}, "mean_difference": -0.08, "mean_absolute_difference_as_percent_of_the_mean_size": 24.2, "mean_absolute_difference_in_changes_between_members_as_percent_of_their_mean_size": null}}}]}